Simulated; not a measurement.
{"formula": "CuAuGa2O4", "space_group": "P-6m2", "property": "large polarons", "method": {"name": "r²SCAN, by Fröhlich's model and Feynman's solution of it, from the band masses, the Born charges and the vibrations at Γ", "program": "dft", "known_error": "In our tests on six simple semiconductors and halides, the electrons' coupling lay within 20% of the value that follows from measurements in five (listed by Devreese, arXiv:cond-mat/0004497) and was half of it in CuCl (whose measured phonon we took from memory), and holes, edges of d or f bands and compounds of Pb, Bi or Po weren't tested."}, "notes": ["Spin–orbit coupling is left out. Where an edge is made of the levels of Au, other than s levels, it can change that carrier's mass severalfold, and the other values change with the mass.", "Masses are in electron masses, at the polar phonons' energy from each band edge, and α is the Fröhlich coupling. The model leaves out short-range forces, which can trap a carrier whatever its α.", "The remaining notes are on the crystal's structure and ground state.", "r²SCAN binds monovalent Cu in oxides too weakly against divalent Cu and the metal, by about 0.1 eV for each Cu atom in our test against measurement. So it makes Cu₂O unstable against CuO and Cu, though the real one is stable.", "r²SCAN puts Cu's and Ag's filled d levels too high, so such a compound's gap is typically 0.8 to 1.5 eV too narrow, and can close."], "caution": "Some of these results are doubtful; see the notes after them.", "structure": {"cell": {"a": 2.986, "c": 11.879}, "sites": [["Cu", "1a", 0, 0, 0], ["Au", "1d", "1/3", "2/3", 0.5], ["Ga", "2i", "2/3", "1/3", 0.2402], ["O", "2g", 0, 0, 0.1556], ["O", "2h", "1/3", "2/3", 0.3236]], "relaxed_in": "r²SCAN", "starting_structure": "a calculated one from the Open Quantum Materials Database"}, "values": {"electron_frohlich_coupling": 0.611, "electron_polaron_binding_meV": 42, "electron_polaron_mass_m_e": 0.53, "hole_frohlich_coupling": 1.06, "hole_polaron_binding_meV": 76, "hole_polaron_mass_m_e": 1.1, "mean_longitudinal_polar_phonon_meV": 69}, "ground_state": {"method": "r²SCAN", "program": "dft", "energy_above_hull_meV_per_atom": 77, "magnetic_order": "none"}, "notes_on_the_results": {"notes": ["ε∞ is 6.48 and ε₀ is 10.9, and 1/ε∞ − 1/ε₀, as a mean over directions, is 0.0631. The longitudinal polar modes that screen most lie between 56 and 86 meV.", "Electrons, at Γ: the conductivity mass is 0.47, and α uses ⟨√m⟩² = 0.47. Summed over the polar modes, α is 0.61, and with a mean phonon of 68 meV the length √(ħ/2mω) is 10.9 Å. The polaron is bound by 42.0 meV, and its mass is 0.53.", "Holes, at L: the conductivity mass is 0.72, and α uses ⟨√m⟩² = 1.4. Summed over the polar modes, α is 1.06, and with a mean phonon of 71 meV the length √(ħ/2mω) is 6.2 Å. The polaron is bound by 75.9 meV, and its mass is 1.1. With the band's anisotropy, the coupling adds to the polaron's mass, to first order, as α = 2.05 would in a round band. By direction and band, the masses run from about 0.17 to 12 or more, so one mass stands for them only roughly. The band is no ellipsoid, and by a rough estimate its warping could change the polaron's mass by a tenth to a fifth.", "Each band within 0.12 eV of an edge is calculated out to 0.4 Å⁻¹ from it, and interpolated smoothly between the calculated directions. The conductivity mass is from the carriers' mean squared speed in those bands, by Boltzmann's weights. Their kT is set to two fifths of the phonons' energy, so that a parabolic band's current would be carried at that energy.", "For the coupling and the range of masses, a band is taken as a parabola in each direction, which understates α and the polaron's mass where it flattens further out. Where it doesn't reach the phonons' energy, the parabola is fitted where it comes nearest to that, and is rough. In the coupling, a split-off band counts by its Boltzmann factor at 300 K, or is left out if it's over 0.04 eV away and flat in some direction. A polaron's mass is the conductivity mass times the factor that Feynman's whole solution gives for the ellipsoid that best fits its band.", "With so narrow a calculated gap, ε∞ and a light band's mass can be far off, and the polarons' values with them."]}, "run_times": {"this_property": ["r²SCAN DFPT Γ-point phonons, permittivity and Born charges with their ground state (8 atoms, 243 k-points, further k-points of its own for the field's response): 52 s on 16 vCPUs (Intel Xeon).", "r²SCAN single point with band energies, 5 runs (8 atoms, 363 k-points): from 11 s (bands at 12 k-points) to 16 s (bands at 49 k-points) on 4 vCPUs (Intel Xeon), summing to 64 s.", "r²SCAN single point with band energies (8 atoms, 363 k-points, bands at 169 k-points): 37 s on 4 vCPUs (Intel Xeon).", "Together these used 21 vCPU-minutes."]}}